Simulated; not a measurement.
{"formula": "LiFe2I6", "space_group": "C2/c", "property": "magnetic ground state among collinear orders", "method": {"name": "r²SCAN+U+rVV10 (U = 2.5 eV on Fe)", "program": "dft", "known_error": "On oxides and halides with a U in our tests, it told rightly whether a magnet has a net moment or is an antiferromagnet in 158 of 184, missed measured ordered moments by 0.3 μB on average, and gave an order to 10 of 11 that really have none. Its competing phases and elements may have used any of our builds. Put on one zero, their energies agreed within 0.13 meV per atom in nine of ten, but about one magnetic run in fifty ended in another state."}, "notes": ["The moments are spins alone, and a site's is that within a sphere whose radius is about 0.4 of its atom's shortest bond.", "A label such as I1 counts that element's sites, in the structure's order.", "The values with spin–orbit coupling rest on a further run, with no atom moved and the spins started along c. All the others leave it out.", "In our tests on five chlorides and bromides, the gap in r²SCAN with a U was up to 1.5 eV too narrow.", "With spin–orbit coupling a gap in r²SCAN+U+rVV10 is usually too narrow, so it needn't be nearer the real one than the gap without."], "caution": "Some of these results are doubtful; see the notes after them.", "values": {"magnetic_order": "antiferromagnetic", "kind_of_order_is_decided_in_this_method": true, "net_moment_μB_per_formula_unit": 0.0, "site_moments_μB": {"Fe": [3.71, -3.71], "I1": [0.15, -0.15], "I2": [0.09, -0.09], "I3": [0.08, -0.08]}, "with_spin_orbit": {"sizes_of_spin_moments_μB": {"Fe": 3.69, "I": 0.1}}, "without_it_on_the_same_k_points": {"sizes_of_spin_moments_μB": {"Fe": 3.71, "I": 0.11}}, "list_of_orders": [{"order": "the ground state's order (spins opposed in none of the Fe–Fe pairs at 3.06 Å, all at 5.46 Å and none at 5.97 Å)", "energy_meV_per_magnetic_atom": -7.9}, {"order": "spins opposed in none of the Fe–Fe pairs at 3.06 Å, none at 5.46 Å and all at 5.97 Å", "energy_meV_per_magnetic_atom": -5.2}, {"order": "spins opposed in none of the Fe–Fe pairs at 3.06 Å, all at 5.46 Å and all at 5.97 Å", "energy_meV_per_magnetic_atom": -4.3}, {"order": "parallel spins", "energy_meV_per_magnetic_atom": 0}, {"order": "spins opposed in all of the Fe–Fe pairs at 3.06 Å, all at 5.46 Å and all at 5.97 Å", "energy_meV_per_magnetic_atom": 86}]}, "structure": {"cell": {"a": 10.388, "b": 10.056, "c": 14.133, "beta": 110.86}, "sites": [["Li", "4e", 0, 0.1943, 0.25], ["Fe", "8f", 0.2296, 0.1402, 0.9214], ["I", "8f", 0.0547, 0.3331, 0.9116], ["I", "8f", 0.1254, 0.0869, 0.4373], ["I", "8f", 0.2091, 0.365, 0.2401]], "relaxed_in": "r²SCAN+U+rVV10 (U = 2.5 eV on Fe)", "starting_structure": "a calculated one from the Alexandria database"}, "ground_state": {"method": "r²SCAN+U+rVV10", "program": "dft", "energy_above_hull_meV_per_atom": 81}, "notes_on_the_results": {"notes": ["By their coarse meshes of k-points, the list's energies can be several meV off.", "The crystal's relaxation moved far from the starting structure.", "Spins are parallel out to 3.05 Å, and opposed in all of the Fe–Fe pairs at 5.46 Å and in none at 5.96 Å. The spins form (001) layers 2.1 to 4.5 Å apart, two up and two down.", "This is the lowest state found from ten collinear starts. The list's distances and energies, per Fe, are from rougher runs with fewer k-points, on the structure relaxed from parallel spins. With the two compared states relaxed and with the full k-points, this state lies 8.1 meV per Fe below parallel spins. The list leaves out further states, from +42 up.", "The ground state's band edges weren't searched for again with spin–orbit coupling, so its gap with that may be too wide."]}}